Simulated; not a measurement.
{"formula": "FeNi3", "space_group": "Pm-3m", "property": "dilute substitutional solute", "of": {"solute": "Sn"}, "method": {"name": "r²SCAN supercell, relaxed in a fixed cell and corrected for its strain", "program": "dft", "known_error": "In pure non-magnetic metals, plain r²SCAN missed 22 measured heats of solution by 0.13 eV on average and up to 0.5, 32 changes of volume by 0.6 Å³ and up to 3.8, with transition metals' the worst, and 18 bindings with a vacancy by 0.07 eV and up to 0.2, and all three heats at saturation were 0.3 to 0.7 eV too high; no compound was checked; no magnet was checked in this functional."}, "notes": ["One atom of Sn took the place of one of Fe or Ni in a ferromagnetic supercell of 64 atoms that repeats every 9.9 Å, and the atoms were relaxed in the fixed cell. Each of two unlike sites was calculated.", "No site between the atoms was calculated. Each relaxation kept its starting symmetry, so a lower form with less would have been missed. Zero-point motion and the entropy of vibrations are left out.", "The remaining notes are on the crystal's structure and ground state.", "r²SCAN can give a metal moments that are too large, or that the real one lacks, and can choose the wrong order."], "caution": "Some of these results are doubtful; see the notes after them.", "structure": {"cell": {"a": 3.514}, "sites": [["Fe", "1a", 0, 0, 0], ["Ni", "3c", 0, 0.5, 0.5]], "relaxed_in": "r²SCAN", "starting_structure": "a measured one from the Crystallography Open Database"}, "values": {"replaces": "Fe", "heat_of_solution_from_its_element_eV": -0.04, "chemical_potential_of_the_replaced_atom_for_that_heat_from_its_element_eV": -0.51, "heat_of_solution_at_saturation_eV": 0.49, "change_of_volume_Å3_per_solute_atom": 7.4}, "ground_state": {"method": "r²SCAN", "program": "dft", "energy_above_hull_meV_per_atom": 0, "magnetic_order": "ferromagnetic"}, "notes_on_the_results": {"notes": ["Its heat of solution on Fe is −0.04 eV, counted from grey Sn (space group Fd-3m), so dissolving it gives off heat. That is for the growth of the host that favours the solute most, with a chemical potential, counted from the element at 0 K, of −0.51 eV for Fe, in equilibrium with solid FeNi₈ from Alexandria. It would be 1.07 eV on Ni, in the growth that favours each. At saturation the heat on Fe is 0.49 eV, with chemical potentials, counted from the elements at 0 K, of −0.53 eV for Sn and −0.51 eV for Fe, in equilibrium with solid FeNi₈ from Alexandria and solid Ni₃Sn₂ from the Materials Project. The higher that is, the less dissolves. r²SCAN puts grey tin about 0.1 eV too low beside the metal, which raises a heat that is counted from it.", "Relaxing moves the nearest atoms: 12 Ni by 0.07 Å outwards on average. By the cell's stress and the host's bulk modulus, each atom of Sn would swell the crystal by 7.4 Å³, or 68% of a mean atom's volume. For the fixed cell's strain, 0.03 eV has been taken off its energy there. For so large a misfit, larger cells changed the heats by up to 0.2 eV in our tests. The Sn has next to no moment. It changes the crystal's net moment by −4.58 μB."]}, "run_times": {"this_property": ["Choice of a supercell: 2 s on 16 vCPUs (Intel Xeon).", "r²SCAN single point, 3 runs (4 atoms, 3,456 k-points, spin-polarised): 9 to 12 s each on 4 vCPUs (AMD EPYC), summing to 31 s.", "r²SCAN single point, 2 runs (64 atoms, 6×6×6 k-mesh, spin-polarised): 2.0 to 3.9 min each on 16 vCPUs.", "r²SCAN relaxation in a fixed cell, 4 runs (64 atoms, 3×3×3 k-mesh, spin-polarised): from 43 s to 62 s (both of those: 5 steps) on 16 vCPUs (AMD EPYC), summing to 3.3 min.", "Together these used 2.5 vCPU-hours.", "Its runs, timed or not, include those on the perfect crystal, but not any shared ones behind its elements' energies and its competing phases."]}}